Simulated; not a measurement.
{"formula": "PuSb", "space_group": "P4/mmm", "property": "Mössbauer parameters", "of": {"nucleus": "121Sb"}, "method": {"name": "r²SCAN+rVV10", "program": "dft", "known_error": "In our tests its isomer shifts missed 16 measured ones by 0.5 mm/s on average, and its quadrupole couplings missed 83 measured ones of various elements, three of them Sb's, by 10% in the median."}, "notes": ["The parameters are for atoms at rest. Velocities are for the γ ray of 37.13 keV. The coupling is eQVzz, for the ground level's tabulated quadrupole moment Q of −543 mb (Stone, IAEA, INDC(NDS)-0833, 2021).", "The hyperfine field rests on the calculated magnetic order, leaves out its orbital and dipolar parts, and isn't given as a value. At Sb in Pd₂MnSb it was 15% too large (Phys. Rev. C 13, OSTI 7362589).", "The isomer shift is against InSb, from the density at the nucleus by a straight line that is fitted to the measured shifts of 16 sites. In our tests that line put InSb itself at +0.47 mm/s, and not at zero. How well it ranks similar crystals hasn't been tested.", "Spin–orbit coupling is left out, which can move the gradients at and beside Pu and Sb. In our tests it moved some heavy elements' by next to nothing, and Bi's in Bi₂Se₃ by over half.", "The gradients are those of the magnetic state, whose order, uneven filling of the orbitals or slight distortion can give a site a gradient or an asymmetry that the structure's symmetry forbids.", "The remaining notes are on the crystal's structure and ground state.", "A partly filled 5f shell has several states in r²SCAN, and a calculation can end in one that is up to 0.1 eV per atom above the lowest, with another gap and another ranking of the magnetic orders. In our tests, r²SCAN's volumes for metals with moments on plutonium ran from 6% too small to 10% too large. An order of the 5f electrons can distort a crystal far more here than it really does: in our tests it strained a cubic one by 3.5%.", "The ground state's moments on plutonium are the spins alone, without the orbital moments that spin–orbit coupling brings. The real moments on plutonium, and their order, may be quite different, and in many such metals they vanish.", "DFT can miss strong correlation in the 5f bands of plutonium, so the real states at the Fermi level may be quite different.", "r²SCAN+rVV10 can give a metal moments that are too large, or that the real one lacks, and can choose the wrong order."], "caution": "The crystal's structure or ground state is in some doubt; see the notes after the results.", "values": {"sites": {"Sb": {"isomer_shift_mm_per_s": 0.38, "quadrupole_coupling_mm_per_s": -13.9, "Vzz_1e21_V_per_m2": 31.7, "asymmetry": 0, "Vzz_axis": "along c (towards a neighbouring Sb)", "contact_hyperfine_field_T": null}}}, "structure": {"cell": {"a": 4.089, "c": 3.206}, "sites": [["Pu", "1a", 0, 0, 0], ["Sb", "1d", 0.5, 0.5, 0.5]], "relaxed_in": "r²SCAN+rVV10", "starting_structure": "a calculated one from the Materials Project"}, "ground_state": {"method": "r²SCAN+rVV10", "program": "dft", "energy_above_hull_meV_per_atom": 39, "magnetic_order": "ferromagnetic", "kind_of_order_is_decided_in_this_method": false}, "notes_on_the_results": {"notes": ["At Sb the calculation gives a contact hyperfine field of −28.6 T, counted as positive along the crystal's net spin moment.", "By Löwdin's projections, Sb's valence shell holds 1.40 s and 3.33 p electrons, of which the p orbital along the axis of Vzz holds 0.95 electrons, and the two across it 1.19 each on average. These counts move charge from anions to cations, so they compare only between sites with like neighbours, and to about 0.03 electron. In our tests such counts followed large changes of a gradient, but not always those of about 10%. In a few test crystals an s electron was worth about −19 mm/s of shift, and a p electron +1.", "The remaining notes are on the crystal's structure and ground state.", "The crystal's relaxation moved far from the starting structure.", "The crystal lies 39 meV per atom above another structure of this formula, a measured one (COD 1537951) in space group Fm-3m.", "The magnetic order is undecided, since an order that lay near or below parallel spins in rougher runs has no final run on this structure.", "Spin–orbit coupling takes the ground state's density of states at the Fermi level from 1.06 to 1.97 per eV per atom. So large a change may come from a sharp peak, and is then unreliable. The coupling's change in the states at the Fermi level is only rough, above all near a band's edge, since its tetrahedra aren't corrected for the bands' curvature."]}, "run_times": {"this_property": ["r²SCAN+rVV10 single point with electric field gradients (4 atoms, 9,200 k-points, spin-polarised): 5.9 min on 16 vCPUs (Intel Xeon).", "r²SCAN+rVV10 single point with electric field gradients (4 atoms, 3,528 k-points, spin-polarised): 2.8 min on 4 vCPUs (AMD EPYC).", "r²SCAN+rVV10 single point (4 atoms, 1,980 k-points, spin-polarised): 3.8 min on 4 vCPUs (Intel Xeon).", "Together these used 2.0 vCPU-hours."]}}